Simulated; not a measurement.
{"material": "CuGa₂ on 4H-SiC(0001)", "family": "contacts to silicon carbide", "design": {"semiconductor": "4H-SiC", "face": "(0001)", "contact": "CuGa2"}, "name": "CuGa₂ on 4H-SiC(0001)", "semiconductor": "4H-SiC", "semiconductor_face": "(0001)", "contact": "CuGa2", "contact_structure": "relaxed from COD 1524302", "contact_space_group": "P4/mmm", "spin": "none, so any magnetic order is left out", "terminating_element": null, "segregated_element": null, "method": "Periodic cells of alternating semiconductor and contact, each with two interfaces and its own orientation of the contact, which takes the strain. The learned potential PET-MAD chose each cell's endings and arrangement. Our DFT code then relaxed all but the semiconductor's middle in r²SCAN (PAW, 480 eV). A barrier joins r²SCAN's Fermi level to the bulk's HSE06 band edges through the electrostatic potential in that middle, with spin–orbit coupling in the valence edge. It is the named face's, and the interface energy is the mean of that face's and the opposite one's. The interface energy is against the bulk semiconductor and the strained contact, whose strain energy is the learned potential's, at the chemical potentials given, which are in the middle of any range that is left free, and against the pure element for any added atoms. That with no reservoir has each cell at the potentials that favour it least, of those that the two crystals allow. A relaxation has settled once its forces are under 0.12 eV/Å and the next step promises under 0.03 eV, or once they are under 0.35 eV/Å and two steps have gained under 0.03 eV.", "check_against_measurements": {"summary": "This method failed its comparison with measurements on such contacts. Against 8 published barriers of cleanly laid or reacted contacts on bare 6H-SiC, it was 0.39 eV off (root mean square), and 0.18 eV too high on average. Seven more, on oxygen-covered 3C-SiC, were 0.71 eV too low. Over all 15, the difference between two contacts was 0.51 eV off, which is worse than the 0.41 eV of predicting none, and had the right sign in only 12 of 23 pairs that differ by 0.2 eV or more. Most compounds, and interface energies, are unchecked. The calculated gaps are 0.11 to 0.14 eV under the measured ones in Hara's thesis (Kyoto University). So these values are this method's, and aren't known to be a real contact's.", "properties": {}}, "notes": ["on this polar face the barrier is rough, as the potential's slope in the semiconductor's middle is followed in a straight line to the face", "every interface is clean and at 0 K; the search lets the outer 3 to 4 Å of each crystal mix, which for a reactive metal can take up most or all of the contact, as that may be only 11 Å thick", "the search is short and can miss the lowest arrangement, and the barriers have no image lowering or band bending", "the k-mesh is shifted to leave out the zone's centre, so states at a band's very edge aren't sampled; a negative barrier means that the Fermi level lies in the band, and its size is rough", "VASP supplied the band edges' small steps from the k-mesh to the true extrema, and the spin–orbit shift", "the search could add or remove outer atoms, so the element that meets the contact needn't be the one that usually ends this face"], "electron_barrier_eV": 1.46, "hole_barrier_eV": 1.68, "hse06_band_gap_eV": 3.14, "interface_energy_J_per_m2": 1.03, "interface_energy_with_no_reservoir_J_per_m2": 1.05, "values_are": "means over the cells", "cells_without_a_result": 0, "barrier_standard_error_eV": 0.19, "barrier_standard_error_is": "from the 0.27 eV by which such a contact's cells usually scatter", "chemical_potentials_against_the_elements_eV": {"Si": -0.36, "C": -0.36, "Cu": -0.12, "Ga": -0.06}, "cells": [{"contact_face": "(001)", "contact_strains_percent": [-1.7, -5.4], "area_angstrom2": 73.7, "formula": "C81Cu30Ga58Si81", "electron_barrier_eV": 1.48, "hole_barrier_eV": 1.66, "interface_energy_J_per_m2": 1.05, "rough_electron_barrier_at_the_opposite_face_eV": 1.94, "k_mesh": [6, 2, 1], "largest_force_eV_per_angstrom": 0.045, "relaxation_settled": true, "thickest_mixed_layer_angstrom": 0.0, "contact_atoms": 88, "contact_atoms_over_3.6_angstrom_from_the_semiconductors": 70, "structure_from_the_learned_potential": {"lattice_angstrom": [[0.0, 5.327, 0.0], [-13.841, -2.664, 0.0], [6.347, 1.747, 40.53]], "species": ["Cu", "Cu", "Cu", "Cu", "Cu", "Cu", "Cu", "Cu", "Cu", "Cu", "Ga", "Ga", "Ga", "Ga", "Ga", "Ga", "Ga", "Ga", "Ga", "C", "C", "C", "C", "C", "C", "C", "C", "C", "Si", "Si", "Si", "Si", "Si", "Si", "Si", "Si", "Si", "C", "C", "C", "C", "C", "C", "C", "C", "C", "Si", "Si", "Si", "Si", "Si", "Si", "Si", "Si", "Si", "C", "C", "C", "C", "C", "C", "C", "C", "C", "Si", "Si", "Si", "Si", "Si", "Si", "Si", "Si", "Si", "C", "C", "C", "C", "C", "C", "C", "C", "C", "Si", "Si", "Si", "Si", "Si", "Si", "Si", "Si", "Si", "C", "C", "C", "C", "C", "C", "C", "C", "C", "Si", "Si", "Si", "Si", "Si", "Si", "Si", "Si", "Si", "C", "C", "C", "C", "C", "C", "C", "C", "C", "Si", "Si", "Si", "Si", "Si", "Si", "Si", "Si", "Si", "C", "C", "C", "C", "C", "C", "C", "C", "C", "Si", "Si", "Si", "Si", "Si", "Si", "Si", "Si", "Si", "C", "C", "C", "C", "C", "C", "C", "C", "C", "Si", "Si", "Si", "Si", "Si", "Si", "Si", "Si", "Si", "C", "C", "C", "C", "C", "C", "C", "C", "C", "Si", "Si", "Si", "Si", "Si", "Si", "Si", "Si", "Si", "Ga", "Ga", "Ga", "Ga", "Ga", "Ga", "Ga", "Ga", "Ga", "Cu", "Cu", "Cu", "Cu", "Cu", "Cu", "Cu", "Cu", "Cu", "Cu", "Ga", "Ga", "Ga", "Ga", "Ga", "Ga", "Ga", "Ga", "Ga", "Ga", "Ga", "Ga", "Ga", "Ga", "Ga", "Ga", "Ga", "Ga", "Ga", "Ga", "Cu", "Cu", "Cu", "Cu", "Cu", "Cu", "Cu", "Cu", "Cu", "Cu", "Ga", "Ga", "Ga", "Ga", "Ga", "Ga", "Ga", "Ga", "Ga", "Ga", "Ga", "Ga", "Ga", "Ga", "Ga", "Ga", "Ga", "Ga", "Ga", "Ga"], "cartesian_positions_angstrom": [[-12.197, 1.385, -14.17], [-9.393, 1.384, -14.169], [-1.13, 4.034, -14.179], [-9.389, -1.403, -14.168], [-12.198, -1.404, -14.169], [-6.625, 1.365, -14.176], [-1.143, 1.272, -14.171], [-6.608, 3.942, -14.168], [-3.868, 3.988, -14.177], [-3.893, 1.315, -14.173], [-10.786, 2.657, -12.431], [-13.711, 2.657, -12.427], [-7.857, 2.66, -12.424], [-2.833, 0.001, -12.407], [-4.88, 2.671, -12.401], [-5.921, 0.005, -12.352], [-1.753, 2.665, -12.34], [-9.145, -0.007, -12.293], [-12.364, -0.008, -12.289], [-10.77, 2.662, -10.396], [-13.827, 2.66, -10.397], [-7.712, 2.661, -10.397], [-3.05, -0.002, -10.391], [-4.646, 2.662, -10.389], [-6.128, -0.001, -10.366], [-1.564, 2.662, -10.361], [-9.22, -0.0, -10.334], [-12.313, 0.0, -10.331], [-3.101, 1.77, -9.787], [-4.594, 4.434, -9.786], [-7.674, -0.896, -9.779], [-6.171, 1.776, -9.782], [-1.526, 4.44, -9.779], [-0.018, 1.767, -9.777], [-10.766, -0.897, -9.768], [-9.237, 1.782, -9.77], [-12.301, 1.783, -9.769], [-3.086, 1.772, -7.885], [-4.607, 4.436, -7.884], [-6.159, 1.773, -7.882], [-7.682, -0.893, -7.879], [-0.008, 1.771, -7.878], [-1.533, 4.438, -7.88], [-10.766, -0.895, -7.872], [-9.231, 1.777, -7.875], [-12.302, 1.777, -7.874], [-4.618, 0.884, -7.251], [-3.073, 3.548, -7.251], [-1.545, 0.885, -7.248], [-6.146, 3.547, -7.249], [-7.692, 0.884, -7.248], [-13.841, 0.885, -7.247], [-9.224, 3.55, -7.243], [-12.307, -1.777, -7.243], [-10.765, 0.885, -7.244], [-1.54, 0.886, -5.35], [-12.303, -1.775, -5.348], [-13.839, 0.886, -5.35], [-9.224, -1.776, -5.347], [-10.765, 0.887, -5.348], [-6.148, 3.55, -5.35], [-7.69, 0.886, -5.35], [-3.074, 3.55, -5.352], [-4.615, 0.886, -5.352], [-13.842, -0.889, -4.727], [-10.764, -0.889, -4.727], [-12.303, 1.776, -4.727], [-7.687, -0.889, -4.728], [-9.227, 1.774, -4.727], [-4.612, 4.438, -4.729], [-6.151, 1.774, -4.728], [-1.537, 4.437, -4.728], [-3.076, 1.774, -4.729], [-13.841, -0.888, -2.836], [-10.765, -0.888, -2.836], [-12.303, 1.776, -2.836], [-7.69, -0.888, -2.836], [-9.227, 1.776, -2.836], [-4.614, 4.44, -2.836], [-6.152, 1.776, -2.836], [-1.538, 4.44, -2.836], [-3.076, 1.776, -2.836], [-12.303, 0.0, -2.205], [-9.227, 0.0, -2.205], [-10.765, 2.664, -2.205], [-6.152, 0.0, -2.205], [-7.69, 2.664, -2.205], [-3.076, 0.0, -2.205], [-4.614, 2.664, -2.205], [0.0, 0.0, -2.205], [-1.538, 2.664, -2.205], [-12.303, 0.0, -0.312], [-9.227, 0.0, -0.312], [-10.765, 2.664, -0.312], [-6.152, 0.0, -0.312], [-7.69, 2.664, -0.312], [-3.076, 0.0, -0.312], [-4.614, 2.664, -0.312], [0.0, 0.0, -0.312], [-1.538, 2.664, -0.312], [-13.841, -0.888, 0.312], [-10.765, -0.888, 0.312], [-12.303, 1.776, 0.312], [-7.69, -0.888, 0.312], [-9.227, 1.776, 0.312], [-4.614, 4.44, 0.312], [-6.152, 1.776, 0.312], [-1.538, 4.44, 0.312], [-3.076, 1.776, 0.312], [-13.841, -0.888, 2.199], [-10.765, -0.888, 2.199], [-12.303, 1.776, 2.199], [-7.69, -0.888, 2.199], [-9.227, 1.776, 2.199], [-4.614, 4.44, 2.199], [-6.152, 1.776, 2.199], [-1.538, 4.44, 2.199], [-3.076, 1.776, 2.199], [-1.538, 0.888, 2.83], [-12.303, -1.776, 2.83], [-13.841, 0.888, 2.83], [-9.227, -1.776, 2.83], [-10.765, 0.888, 2.83], [-6.152, 3.552, 2.83], [-7.69, 0.888, 2.83], [-3.076, 3.552, 2.83], [-4.614, 0.888, 2.83], [-1.538, 0.89, 4.731], [-12.302, -1.774, 4.729], [-13.84, 0.888, 4.728], [-9.227, -1.774, 4.728], [-10.764, 0.89, 4.728], [-6.152, 3.551, 4.728], [-7.689, 0.89, 4.729], [-3.076, 3.553, 4.728], [-4.613, 0.89, 4.731], [-13.84, -0.886, 5.351], [-10.764, -0.885, 5.348], [-12.303, 1.777, 5.347], [-7.689, -0.887, 5.347], [-9.228, 1.778, 5.348], [-4.615, 4.439, 5.346], [-6.152, 1.777, 5.352], [-1.537, 4.439, 5.347], [-3.075, 1.779, 5.353], [-4.612, 4.438, 7.24], [-1.538, 4.438, 7.24], [-12.307, 1.779, 7.24], [-7.684, -0.885, 7.24], [-9.232, 1.779, 7.242], [-10.759, -0.885, 7.242], [-6.156, 1.779, 7.249], [-13.835, -0.885, 7.247], [-3.075, 1.779, 7.252], [-3.075, -0.003, 7.865], [-6.146, 0.002, 7.869], [-0.004, 5.329, 7.869], [-7.699, 2.668, 7.87], [-12.292, 0.004, 7.869], [-9.218, 0.003, 7.867], [-10.772, 2.667, 7.867], [-4.62, 2.666, 7.877], [-1.53, 2.665, 7.876], [-3.076, -0.006, 9.759], [-0.017, 5.328, 9.767], [-6.135, 0.001, 9.767], [-12.271, 0.006, 9.77], [-7.721, 2.671, 9.772], [-10.794, 2.669, 9.768], [-9.198, 0.005, 9.767], [-4.633, 2.663, 9.788], [-1.519, 2.663, 9.787], [-3.076, 1.768, 10.371], [-13.801, -0.894, 10.407], [-6.192, 1.77, 10.408], [-10.725, -0.888, 10.402], [-9.267, 1.775, 10.403], [-7.66, -0.887, 10.409], [-12.332, 1.776, 10.408], [-4.603, 4.444, 10.415], [-1.549, 4.443, 10.414], [-3.069, 1.728, 12.74], [-13.319, -0.948, 12.803], [-6.668, 1.715, 12.805], [-10.259, -0.95, 12.81], [-9.725, 1.714, 12.811], [-7.3, -0.943, 12.844], [-12.678, 1.722, 12.842], [-4.461, 4.425, 12.879], [-1.671, 4.427, 12.879], [-8.583, 3.068, 14.52], [-8.584, 0.386, 14.522], [-11.404, 0.404, 14.519], [-11.401, 3.05, 14.522], [-5.806, 3.1, 14.601], [-0.335, 3.101, 14.601], [-5.813, 0.37, 14.616], [-0.327, 0.371, 14.618], [-3.07, 3.118, 14.635], [-3.07, 0.366, 14.653], [-7.206, 1.73, 16.259], [-9.958, 1.726, 16.234], [-12.721, 1.727, 16.286], [-1.672, 4.397, 16.333], [-4.469, 4.397, 16.333], [-7.261, -0.937, 16.287], [-10.026, -0.938, 16.234], [-12.778, -0.933, 16.26], [-1.692, 1.737, 16.285], [-4.452, 1.737, 16.284], [-7.213, 1.728, 18.77], [-9.973, 1.727, 18.752], [-12.742, 1.728, 18.781], [-1.68, 4.394, 18.808], [-4.459, 4.394, 18.809], [-7.23, -0.935, 18.782], [-9.994, -0.936, 18.753], [-12.759, -0.936, 18.77], [-1.686, 1.73, 18.786], [-4.453, 1.73, 18.787], [-8.606, 3.061, 20.474], [-11.365, 3.063, 20.47], [-0.298, 0.404, 20.485], [-3.074, 0.406, 20.497], [-5.843, 0.405, 20.494], [-8.606, 0.402, 20.475], [-11.365, 0.4, 20.47], [-0.298, 3.062, 20.484], [-3.074, 3.061, 20.495], [-5.843, 3.061, 20.492], [-7.22, 1.73, 22.202], [-9.978, 1.729, 22.177], [-12.743, 1.729, 22.165], [-1.679, 4.394, 22.174], [-4.457, 4.394, 22.182], [-7.232, -0.934, 22.171], [-9.997, -0.935, 22.163], [-12.761, -0.934, 22.175], [-1.689, 1.731, 22.204], [-4.457, 1.731, 22.217], [-7.214, 1.732, 24.711], [-9.962, 1.73, 24.671], [-12.708, 1.732, 24.645], [-1.641, 4.399, 24.649], [-4.442, 4.398, 24.658], [-7.247, -0.929, 24.648], [-10.029, -0.93, 24.643], [-12.781, -0.933, 24.666], [-1.686, 1.732, 24.709], [-4.449, 1.733, 24.73]]}, "structure_relaxed_in_r2scan": {"lattice_angstrom": [[0.0, 5.327, 0.0], [-13.841, -2.664, 0.0], [6.351, 1.718, 40.537]], "species": ["Cu", "Cu", "Cu", "Cu", "Cu", "Cu", "Cu", "Cu", "Cu", "Cu", "Ga", "Ga", "Ga", "Ga", "Ga", "Ga", "Ga", "Ga", "Ga", "C", "C", "C", "C", "C", "C", "C", "C", "C", "Si", "Si", "Si", "Si", "Si", "Si", "Si", "Si", "Si", "C", "C", "C", "C", "C", "C", "C", "C", "C", "Si", "Si", "Si", "Si", "Si", "Si", "Si", "Si", "Si", "C", "C", "C", "C", "C", "C", "C", "C", "C", "Si", "Si", "Si", "Si", "Si", "Si", "Si", "Si", "Si", "C", "C", "C", "C", "C", "C", "C", "C", "C", "Si", "Si", "Si", "Si", "Si", "Si", "Si", "Si", "Si", "C", "C", "C", "C", "C", "C", "C", "C", "C", "Si", "Si", "Si", "Si", "Si", "Si", "Si", "Si", "Si", "C", "C", "C", "C", "C", "C", "C", "C", "C", "Si", "Si", "Si", "Si", "Si", "Si", "Si", "Si", "Si", "C", "C", "C", "C", "C", "C", "C", "C", "C", "Si", "Si", "Si", "Si", "Si", "Si", "Si", "Si", "Si", "C", "C", "C", "C", "C", "C", "C", "C", "C", "Si", "Si", "Si", "Si", "Si", "Si", "Si", "Si", "Si", "C", "C", "C", "C", "C", "C", "C", "C", "C", "Si", "Si", "Si", "Si", "Si", "Si", "Si", "Si", "Si", "Ga", "Ga", "Ga", "Ga", "Ga", "Ga", "Ga", "Ga", "Ga", "Cu", "Cu", "Cu", "Cu", "Cu", "Cu", "Cu", "Cu", "Cu", "Cu", "Ga", "Ga", "Ga", "Ga", "Ga", "Ga", "Ga", "Ga", "Ga", "Ga", "Ga", "Ga", "Ga", "Ga", "Ga", "Ga", "Ga", "Ga", "Ga", "Ga", "Cu", "Cu", "Cu", "Cu", "Cu", "Cu", "Cu", "Cu", "Cu", "Cu", "Ga", "Ga", "Ga", "Ga", "Ga", "Ga", "Ga", "Ga", "Ga", "Ga", "Ga", "Ga", "Ga", "Ga", "Ga", "Ga", "Ga", "Ga", "Ga", "Ga"], "cartesian_positions_angstrom": [[-12.204, 1.394, -14.146], [-9.388, 1.393, -14.147], [-1.157, 4.049, -14.152], [-9.395, -1.381, -14.152], [-12.2, -1.384, -14.153], [-6.608, 1.377, -14.155], [-1.132, 1.295, -14.162], [-6.632, 3.968, -14.161], [-3.904, 4.014, -14.159], [-3.865, 1.338, -14.166], [-10.777, 2.662, -12.42], [-13.725, 2.66, -12.414], [-7.826, 2.659, -12.409], [-2.867, -0.007, -12.389], [-4.833, 2.652, -12.38], [-5.959, -0.008, -12.33], [-1.713, 2.657, -12.316], [-9.165, -0.003, -12.27], [-12.348, -0.003, -12.266], [-10.766, 2.658, -10.396], [-13.824, 2.657, -10.396], [-7.706, 2.657, -10.394], [-3.048, -0.007, -10.387], [-4.639, 2.658, -10.383], [-6.126, -0.005, -10.359], [-1.558, 2.659, -10.352], [-9.215, -0.003, -10.326], [-12.308, -0.003, -10.324], [-3.093, 1.766, -9.778], [-4.594, 4.431, -9.779], [-7.673, -0.901, -9.772], [-6.164, 1.774, -9.776], [-1.524, 4.439, -9.774], [-0.011, 1.762, -9.77], [-10.762, -0.902, -9.762], [-9.232, 1.781, -9.767], [-12.298, 1.782, -9.767], [-3.085, 1.772, -7.88], [-4.604, 4.435, -7.881], [-6.158, 1.774, -7.879], [-7.681, -0.892, -7.876], [-0.006, 1.771, -7.875], [-1.532, 4.438, -7.878], [-10.764, -0.893, -7.87], [-9.23, 1.778, -7.873], [-12.301, 1.778, -7.873], [-4.618, 0.884, -7.25], [-3.072, 3.548, -7.25], [-1.543, 0.885, -7.248], [-6.146, 3.548, -7.248], [-7.691, 0.886, -7.248], [-13.84, 0.886, -7.248], [-9.223, 3.55, -7.244], [-12.305, -1.777, -7.243], [-10.765, 0.887, -7.246], [-1.539, 0.887, -5.35], [-12.304, -1.776, -5.347], [-13.84, 0.887, -5.35], [-9.226, -1.776, -5.348], [-10.765, 0.887, -5.349], [-6.149, 3.55, -5.35], [-7.69, 0.886, -5.349], [-3.074, 3.55, -5.351], [-4.615, 0.886, -5.351], [-13.842, -0.888, -4.727], [-10.765, -0.888, -4.726], [-12.303, 1.775, -4.727], [-7.688, -0.889, -4.727], [-9.227, 1.775, -4.727], [-4.612, 4.438, -4.728], [-6.151, 1.774, -4.728], [-1.537, 4.438, -4.728], [-3.076, 1.774, -4.728], [-13.841, -0.888, -2.836], [-10.765, -0.888, -2.836], [-12.303, 1.776, -2.836], [-7.69, -0.888, -2.836], [-9.227, 1.776, -2.836], [-4.614, 4.44, -2.836], [-6.152, 1.776, -2.836], [-1.538, 4.44, -2.836], [-3.076, 1.776, -2.836], [-12.303, 0.0, -2.205], [-9.227, 0.0, -2.205], [-10.765, 2.664, -2.205], [-6.152, 0.0, -2.205], [-7.69, 2.664, -2.205], [-3.076, 0.0, -2.205], [-4.614, 2.664, -2.205], [0.0, 0.0, -2.205], [-1.538, 2.664, -2.205], [-12.303, 0.0, -0.312], [-9.227, 0.0, -0.312], [-10.765, 2.664, -0.312], [-6.152, 0.0, -0.312], [-7.69, 2.664, -0.312], [-3.076, 0.0, -0.312], [-4.614, 2.664, -0.312], [0.0, 0.0, -0.312], [-1.538, 2.664, -0.312], [-13.841, -0.888, 0.312], [-10.765, -0.888, 0.312], [-12.303, 1.776, 0.312], [-7.69, -0.888, 0.312], [-9.227, 1.776, 0.312], [-4.614, 4.44, 0.312], [-6.152, 1.776, 0.312], [-1.538, 4.44, 0.312], [-3.076, 1.776, 0.312], [-13.841, -0.888, 2.199], [-10.765, -0.888, 2.199], [-12.303, 1.776, 2.199], [-7.69, -0.888, 2.199], [-9.227, 1.776, 2.199], [-4.614, 4.44, 2.199], [-6.152, 1.776, 2.199], [-1.538, 4.44, 2.199], [-3.076, 1.776, 2.199], [-1.538, 0.888, 2.83], [-12.303, -1.776, 2.83], [-13.841, 0.888, 2.83], [-9.227, -1.776, 2.83], [-10.765, 0.888, 2.83], [-6.152, 3.552, 2.83], [-7.69, 0.888, 2.83], [-3.076, 3.552, 2.83], [-4.614, 0.888, 2.83], [-1.538, 0.888, 4.729], [-12.302, -1.774, 4.725], [-13.842, 0.888, 4.724], [-9.226, -1.775, 4.723], [-10.766, 0.889, 4.723], [-6.15, 3.552, 4.724], [-7.69, 0.89, 4.725], [-3.076, 3.551, 4.725], [-4.614, 0.888, 4.729], [-13.84, -0.886, 5.348], [-10.762, -0.886, 5.343], [-12.305, 1.776, 5.343], [-7.687, -0.887, 5.343], [-9.23, 1.777, 5.343], [-4.613, 4.438, 5.347], [-6.153, 1.778, 5.348], [-1.538, 4.437, 5.346], [-3.076, 1.778, 5.353], [-4.613, 4.436, 7.237], [-1.538, 4.436, 7.236], [-12.308, 1.776, 7.231], [-7.684, -0.887, 7.231], [-9.234, 1.778, 7.231], [-10.758, -0.886, 7.231], [-6.157, 1.777, 7.241], [-13.835, -0.887, 7.242], [-3.076, 1.778, 7.25], [-3.076, -0.006, 7.863], [-6.146, -0.001, 7.864], [-0.005, 5.326, 7.863], [-7.702, 2.666, 7.862], [-12.29, 0.003, 7.863], [-9.216, 0.003, 7.859], [-10.775, 2.666, 7.858], [-4.623, 2.664, 7.875], [-1.529, 2.664, 7.875], [-3.076, -0.009, 9.754], [-0.015, 5.326, 9.757], [-6.137, -0.0, 9.76], [-12.272, 0.004, 9.762], [-7.722, 2.668, 9.76], [-10.792, 2.667, 9.753], [-9.201, 0.004, 9.754], [-4.634, 2.664, 9.788], [-1.519, 2.664, 9.789], [-3.077, 1.767, 10.362], [-13.798, -0.895, 10.392], [-6.197, 1.77, 10.394], [-10.723, -0.891, 10.388], [-9.271, 1.775, 10.388], [-7.662, -0.887, 10.394], [-12.331, 1.777, 10.392], [-4.604, 4.446, 10.419], [-1.548, 4.446, 10.418], [-3.077, 1.742, 12.737], [-13.383, -0.926, 12.79], [-6.621, 1.74, 12.796], [-10.316, -0.923, 12.804], [-9.674, 1.736, 12.805], [-7.36, -0.915, 12.832], [-12.625, 1.743, 12.834], [-4.492, 4.435, 12.886], [-1.656, 4.434, 12.886], [-8.563, 3.061, 14.552], [-8.614, 0.378, 14.561], [-11.414, 0.4, 14.559], [-11.361, 3.04, 14.556], [-5.805, 3.098, 14.619], [-0.338, 3.1, 14.62], [-5.832, 0.369, 14.627], [-0.304, 0.367, 14.624], [-3.071, 3.119, 14.656], [-3.072, 0.366, 14.663], [-7.202, 1.728, 16.28], [-9.951, 1.726, 16.26], [-12.718, 1.731, 16.296], [-1.666, 4.403, 16.339], [-4.473, 4.401, 16.341], [-7.262, -0.934, 16.299], [-10.027, -0.938, 16.26], [-12.778, -0.933, 16.276], [-1.686, 1.737, 16.292], [-4.453, 1.736, 16.295], [-7.204, 1.731, 18.786], [-9.968, 1.728, 18.771], [-12.745, 1.727, 18.786], [-1.686, 4.391, 18.812], [-4.456, 4.393, 18.815], [-7.232, -0.937, 18.791], [-10.002, -0.94, 18.77], [-12.769, -0.939, 18.781], [-1.695, 1.728, 18.794], [-4.446, 1.732, 18.796], [-8.6, 3.059, 20.49], [-11.367, 3.059, 20.48], [-0.301, 0.399, 20.489], [-3.073, 0.402, 20.508], [-5.838, 0.4, 20.5], [-8.603, 0.398, 20.485], [-11.37, 0.397, 20.48], [-0.302, 3.059, 20.496], [-3.073, 3.058, 20.518], [-5.837, 3.059, 20.51], [-7.216, 1.728, 22.218], [-9.974, 1.729, 22.187], [-12.74, 1.732, 22.179], [-1.671, 4.396, 22.195], [-4.453, 4.395, 22.208], [-7.231, -0.935, 22.194], [-10.004, -0.936, 22.178], [-12.768, -0.935, 22.186], [-1.691, 1.729, 22.218], [-4.458, 1.729, 22.236], [-7.219, 1.728, 24.731], [-9.971, 1.73, 24.688], [-12.72, 1.729, 24.671], [-1.65, 4.39, 24.679], [-4.447, 4.388, 24.691], [-7.245, -0.94, 24.679], [-10.025, -0.937, 24.668], [-12.778, -0.932, 24.684], [-1.685, 1.73, 24.726], [-4.45, 1.728, 24.751]]}}, {"contact_face": "(001)", "contact_strains_percent": [-4.4, -5.4], "area_angstrom2": 57.4, "formula": "C63Cu24Ga46Si63", "electron_barrier_eV": 1.43, "hole_barrier_eV": 1.7, "interface_energy_J_per_m2": 1.02, "rough_electron_barrier_at_the_opposite_face_eV": 1.91, "k_mesh": [6, 4, 1], "largest_force_eV_per_angstrom": 0.035, "relaxation_settled": true, "thickest_mixed_layer_angstrom": 0.0, "contact_atoms": 70, "contact_atoms_over_3.6_angstrom_from_the_semiconductors": 56, "structure_from_the_learned_potential": {"lattice_angstrom": [[0.0, 5.327, 0.0], [-10.765, -2.664, 0.0], [-0.786, 1.752, 40.688]], "species": ["Cu", "Cu", "Cu", "Cu", "Cu", "Cu", "Cu", "Cu", "Ga", "Ga", "Ga", "Ga", "Ga", "Ga", "Ga", "C", "C", "C", "C", "C", "C", "C", "Si", "Si", "Si", "Si", "Si", "Si", "Si", "C", "C", "C", "C", "C", "C", "C", "Si", "Si", "Si", "Si", "Si", "Si", "Si", "C", "C", "C", "C", "C", "C", "C", "Si", "Si", "Si", "Si", "Si", "Si", "Si", "C", "C", "C", "C", "C", "C", "C", "Si", "Si", "Si", "Si", "Si", "Si", "Si", "C", "C", "C", "C", "C", "C", "C", "Si", "Si", "Si", "Si", "Si", "Si", "Si", "C", "C", "C", "C", "C", "C", "C", "Si", "Si", "Si", "Si", "Si", "Si", "Si", "C", "C", "C", "C", "C", "C", "C", "Si", "Si", "Si", "Si", "Si", "Si", "Si", "C", "C", "C", "C", "C", "C", "C", "Si", "Si", "Si", "Si", "Si", "Si", "Si", "C", "C", "C", "C", "C", "C", "C", "Si", "Si", "Si", "Si", "Si", "Si", "Si", "Ga", "Ga", "Ga", "Ga", "Ga", "Ga", "Ga", "Cu", "Cu", "Cu", "Cu", "Cu", "Cu", "Cu", "Cu", "Ga", "Ga", "Ga", "Ga", "Ga", "Ga", "Ga", "Ga", "Ga", "Ga", "Ga", "Ga", "Ga", "Ga", "Ga", "Ga", "Cu", "Cu", "Cu", "Cu", "Cu", "Cu", "Cu", "Cu", "Ga", "Ga", "Ga", "Ga", "Ga", "Ga", "Ga", "Ga", "Ga", "Ga", "Ga", "Ga", "Ga", "Ga", "Ga", "Ga"], "cartesian_positions_angstrom": [[-8.832, 1.367, -14.187], [-3.445, 1.37, -14.184], [-6.141, 1.383, -14.18], [-6.141, -1.405, -14.177], [-3.43, 3.934, -14.177], [-0.766, 1.323, -14.18], [-8.846, -1.391, -14.178], [-0.743, 3.98, -14.18], [-4.703, 2.657, -12.419], [-7.597, 2.654, -12.419], [-1.775, 2.667, -12.401], [-10.533, 2.666, -12.398], [-9.454, 0.002, -12.346], [-2.873, 0.001, -12.338], [-6.161, -0.008, -12.296], [-7.68, 2.659, -10.394], [-4.626, 2.659, -10.394], [-10.742, 2.66, -10.385], [-1.565, 2.661, -10.386], [-9.252, -0.0, -10.365], [-3.058, -0.0, -10.36], [-6.155, 0.0, -10.338], [-7.704, -0.896, -9.782], [-4.605, -0.896, -9.78], [-1.521, 4.433, -9.782], [-0.021, 1.77, -9.782], [-9.217, 1.776, -9.775], [-3.089, 1.777, -9.774], [-6.153, 1.781, -9.766], [-7.695, -0.892, -7.882], [-4.61, -0.892, -7.881], [-0.008, 1.773, -7.883], [-1.531, 4.436, -7.882], [-9.222, 1.774, -7.879], [-3.081, 1.775, -7.878], [-6.152, 1.777, -7.874], [-3.072, 3.55, -7.248], [-1.541, 0.884, -7.248], [-9.232, -1.778, -7.249], [-10.762, 0.885, -7.248], [-6.152, 3.552, -7.247], [-7.689, 0.884, -7.246], [-4.614, 0.885, -7.245], [-1.539, 0.886, -5.35], [-9.229, -1.776, -5.35], [-10.764, 0.886, -5.35], [-6.152, 3.552, -5.35], [-7.689, 0.887, -5.349], [-3.075, 3.551, -5.35], [-4.614, 0.887, -5.348], [-10.766, -0.889, -4.727], [-7.691, -0.889, -4.727], [-9.228, 1.775, -4.727], [-4.614, -0.889, -4.727], [-6.152, 1.776, -4.727], [-1.538, 4.438, -4.727], [-3.076, 1.775, -4.727], [-10.765, -0.888, -2.836], [-7.69, -0.888, -2.836], [-9.227, 1.776, -2.836], [-4.614, -0.888, -2.836], [-6.152, 1.776, -2.836], [-1.538, 4.44, -2.836], [-3.076, 1.776, -2.836], [-9.227, 0.0, -2.205], [-6.152, 0.0, -2.205], [-7.69, 2.664, -2.205], [-3.076, 0.0, -2.205], [-4.614, 2.664, -2.205], [0.0, 0.0, -2.205], [-1.538, 2.664, -2.205], [-9.227, 0.0, -0.312], [-6.152, 0.0, -0.312], [-7.69, 2.664, -0.312], [-3.076, 0.0, -0.312], [-4.614, 2.664, -0.312], [0.0, 0.0, -0.312], [-1.538, 2.664, -0.312], [-10.765, -0.888, 0.312], [-7.69, -0.888, 0.312], [-9.227, 1.776, 0.312], [-4.614, -0.888, 0.312], [-6.152, 1.776, 0.312], [-1.538, 4.44, 0.312], [-3.076, 1.776, 0.312], [-10.765, -0.888, 2.199], [-7.69, -0.888, 2.199], [-9.227, 1.776, 2.199], [-4.614, -0.888, 2.199], [-6.152, 1.776, 2.199], [-1.538, 4.44, 2.199], [-3.076, 1.776, 2.199], [-1.538, 0.888, 2.83], [-9.227, -1.776, 2.83], [-10.765, 0.888, 2.83], [-6.152, 3.552, 2.83], [-7.69, 0.888, 2.83], [-3.076, 3.552, 2.83], [-4.614, 0.888, 2.83], [-1.537, 0.889, 4.728], [-9.228, -1.775, 4.727], [-10.765, 0.889, 4.731], [-6.152, 3.553, 4.729], [-7.688, 0.889, 4.729], [-3.076, 3.553, 4.731], [-4.613, 0.889, 4.727], [-10.765, -0.888, 5.348], [-7.691, -0.887, 5.348], [-9.226, 1.777, 5.349], [-4.615, -0.886, 5.35], [-6.15, 1.777, 5.348], [-1.538, 4.442, 5.352], [-3.076, 1.775, 5.347], [-10.765, -0.887, 7.24], [-3.076, 1.776, 7.24], [-6.148, 1.78, 7.242], [-7.692, -0.884, 7.242], [-9.222, 1.78, 7.246], [-4.617, -0.884, 7.246], [-1.537, 4.445, 7.251], [-1.538, 2.662, 7.861], [-4.609, 2.667, 7.868], [-7.681, 2.669, 7.87], [-9.231, 0.003, 7.868], [-6.159, 0.005, 7.871], [-10.757, 2.667, 7.874], [-3.082, 0.004, 7.876], [-1.539, 2.661, 9.753], [-4.598, 2.667, 9.766], [-9.246, 0.004, 9.767], [-7.665, 2.67, 9.772], [-6.178, 0.006, 9.773], [-10.748, 2.665, 9.785], [-3.092, -0.0, 9.788], [-1.535, 4.433, 10.371], [-6.122, 1.777, 10.406], [-7.72, -0.887, 10.406], [-4.65, -0.892, 10.41], [-0.014, 1.782, 10.408], [-3.064, 1.783, 10.41], [-9.192, 1.771, 10.412], [-1.506, 4.393, 12.741], [-5.106, -0.948, 12.815], [-8.721, 1.716, 12.819], [-8.095, -0.943, 12.832], [-5.746, 1.722, 12.835], [-0.15, 1.762, 12.866], [-2.928, 1.767, 12.868], [-6.932, 3.06, 14.547], [-6.928, 0.4, 14.548], [-9.635, -2.229, 14.603], [-4.226, 0.438, 14.606], [-9.628, 0.377, 14.622], [-1.549, 0.457, 14.635], [-4.232, 3.038, 14.625], [-1.548, 3.031, 14.654], [-0.205, 4.404, 16.32], [-2.893, 4.404, 16.318], [-5.573, -0.931, 16.313], [-8.242, -0.934, 16.329], [-0.186, 1.735, 16.367], [-2.91, 1.736, 16.367], [-5.621, 1.73, 16.334], [-8.291, 1.733, 16.316], [-0.197, 4.398, 18.833], [-2.888, 4.398, 18.831], [-5.575, -0.931, 18.829], [-8.261, -0.931, 18.836], [-0.193, 1.734, 18.854], [-2.894, 1.734, 18.855], [-5.59, 1.733, 18.841], [-8.275, 1.733, 18.833], [-1.546, 0.404, 20.568], [-4.24, 0.405, 20.57], [-6.928, 0.406, 20.57], [-9.616, 0.406, 20.57], [-1.546, 3.07, 20.569], [-4.24, 3.068, 20.57], [-6.928, 3.066, 20.57], [-9.616, -2.261, 20.569], [-0.194, 4.398, 22.296], [-2.888, 4.398, 22.288], [-5.582, -0.93, 22.289], [-8.274, -0.93, 22.288], [-0.205, 1.734, 22.289], [-2.898, 1.734, 22.301], [-5.586, 1.734, 22.318], [-8.271, 1.734, 22.314], [-0.171, 4.399, 24.793], [-2.853, 4.401, 24.773], [-5.563, -0.925, 24.771], [-8.282, -0.925, 24.77], [-0.226, 1.738, 24.775], [-2.909, 1.735, 24.8], [-5.585, 1.736, 24.832], [-8.264, 1.736, 24.828]]}, "structure_relaxed_in_r2scan": {"lattice_angstrom": [[0.0, 5.327, 0.0], [-10.765, -2.664, 0.0], [-0.82, 1.732, 40.624]], "species": ["Cu", "Cu", "Cu", "Cu", "Cu", "Cu", "Cu", "Cu", "Ga", "Ga", "Ga", "Ga", "Ga", "Ga", "Ga", "C", "C", "C", "C", "C", "C", "C", "Si", "Si", "Si", "Si", "Si", "Si", "Si", "C", "C", "C", "C", "C", "C", "C", "Si", "Si", "Si", "Si", "Si", "Si", "Si", "C", "C", "C", "C", "C", "C", "C", "Si", "Si", "Si", "Si", "Si", "Si", "Si", "C", "C", "C", "C", "C", "C", "C", "Si", "Si", "Si", "Si", "Si", "Si", "Si", "C", "C", "C", "C", "C", "C", "C", "Si", "Si", "Si", "Si", "Si", "Si", "Si", "C", "C", "C", "C", "C", "C", "C", "Si", "Si", "Si", "Si", "Si", "Si", "Si", "C", "C", "C", "C", "C", "C", "C", "Si", "Si", "Si", "Si", "Si", "Si", "Si", "C", "C", "C", "C", "C", "C", "C", "Si", "Si", "Si", "Si", "Si", "Si", "Si", "C", "C", "C", "C", "C", "C", "C", "Si", "Si", "Si", "Si", "Si", "Si", "Si", "Ga", "Ga", "Ga", "Ga", "Ga", "Ga", "Ga", "Cu", "Cu", "Cu", "Cu", "Cu", "Cu", "Cu", "Cu", "Ga", "Ga", "Ga", "Ga", "Ga", "Ga", "Ga", "Ga", "Ga", "Ga", "Ga", "Ga", "Ga", "Ga", "Ga", "Ga", "Cu", "Cu", "Cu", "Cu", "Cu", "Cu", "Cu", "Cu", "Ga", "Ga", "Ga", "Ga", "Ga", "Ga", "Ga", "Ga", "Ga", "Ga", "Ga", "Ga", "Ga", "Ga", "Ga", "Ga"], "cartesian_positions_angstrom": [[-8.822, 1.377, -14.155], [-3.405, 1.382, -14.157], [-6.121, 1.39, -14.151], [-6.109, -1.388, -14.151], [-3.408, 3.947, -14.153], [-0.714, 1.347, -14.168], [-8.803, -1.365, -14.163], [-0.73, 3.993, -14.154], [-4.684, 2.654, -12.41], [-7.599, 2.669, -12.406], [-1.74, 2.648, -12.388], [-10.553, 2.671, -12.377], [-9.434, -0.007, -12.327], [-2.918, -0.002, -12.307], [-6.182, -0.003, -12.27], [-7.683, 2.657, -10.391], [-4.627, 2.655, -10.393], [-10.746, 2.658, -10.381], [-1.568, 2.656, -10.385], [-9.256, -0.004, -10.358], [-3.063, -0.005, -10.348], [-6.16, -0.003, -10.328], [-7.707, -0.9, -9.774], [-4.612, -0.902, -9.773], [-1.526, 4.429, -9.777], [-0.022, 1.767, -9.776], [-9.222, 1.774, -9.773], [-3.09, 1.775, -9.769], [-6.156, 1.78, -9.764], [-7.701, -0.892, -7.877], [-4.614, -0.892, -7.876], [-0.013, 1.773, -7.878], [-1.534, 4.436, -7.879], [-9.226, 1.774, -7.876], [-3.086, 1.775, -7.874], [-6.156, 1.778, -7.871], [-3.076, 3.55, -7.248], [-1.545, 0.885, -7.249], [-9.236, -1.779, -7.248], [-10.766, 0.885, -7.249], [-6.157, 3.552, -7.247], [-7.693, 0.886, -7.247], [-4.619, 0.886, -7.247], [-1.541, 0.886, -5.35], [-9.231, -1.778, -5.35], [-10.766, 0.886, -5.35], [-6.154, 3.552, -5.349], [-7.691, 0.886, -5.35], [-3.077, 3.55, -5.349], [-4.616, 0.886, -5.349], [-10.768, -0.89, -4.728], [-7.692, -0.889, -4.728], [-9.229, 1.774, -4.728], [-4.615, -0.889, -4.728], [-6.154, 1.774, -4.728], [-1.539, 4.438, -4.728], [-3.078, 1.774, -4.728], [-10.765, -0.888, -2.836], [-7.69, -0.888, -2.836], [-9.227, 1.776, -2.836], [-4.614, -0.888, -2.836], [-6.152, 1.776, -2.836], [-1.538, 4.44, -2.836], [-3.076, 1.776, -2.836], [-9.227, 0.0, -2.205], [-6.152, 0.0, -2.205], [-7.69, 2.664, -2.205], [-3.076, 0.0, -2.205], [-4.614, 2.664, -2.205], [0.0, 0.0, -2.205], [-1.538, 2.664, -2.205], [-9.227, 0.0, -0.312], [-6.152, 0.0, -0.312], [-7.69, 2.664, -0.312], [-3.076, 0.0, -0.312], [-4.614, 2.664, -0.312], [0.0, 0.0, -0.312], [-1.538, 2.664, -0.312], [-10.765, -0.888, 0.312], [-7.69, -0.888, 0.312], [-9.227, 1.776, 0.312], [-4.614, -0.888, 0.312], [-6.152, 1.776, 0.312], [-1.538, 4.44, 0.312], [-3.076, 1.776, 0.312], [-10.765, -0.888, 2.199], [-7.69, -0.888, 2.199], [-9.227, 1.776, 2.199], [-4.614, -0.888, 2.199], [-6.152, 1.776, 2.199], [-1.538, 4.44, 2.199], [-3.076, 1.776, 2.199], [-1.538, 0.888, 2.83], [-9.227, -1.776, 2.83], [-10.765, 0.888, 2.83], [-6.152, 3.552, 2.83], [-7.69, 0.888, 2.83], [-3.076, 3.552, 2.83], [-4.614, 0.888, 2.83], [-1.537, 0.887, 4.726], [-9.227, -1.776, 4.725], [-10.765, 0.888, 4.73], [-6.151, 3.551, 4.727], [-7.688, 0.888, 4.726], [-3.075, 3.552, 4.73], [-4.612, 0.887, 4.725], [-10.765, -0.89, 5.347], [-7.69, -0.888, 5.347], [-9.225, 1.777, 5.349], [-4.614, -0.887, 5.35], [-6.148, 1.775, 5.348], [-1.537, 4.441, 5.354], [-3.074, 1.774, 5.348], [-10.764, -0.891, 7.236], [-3.072, 1.772, 7.238], [-6.143, 1.776, 7.238], [-7.692, -0.888, 7.237], [-9.22, 1.777, 7.242], [-4.615, -0.886, 7.244], [-1.535, 4.441, 7.252], [-1.535, 2.658, 7.865], [-4.604, 2.664, 7.868], [-7.676, 2.664, 7.868], [-9.232, -0.0, 7.866], [-6.159, 0.001, 7.869], [-10.753, 2.664, 7.876], [-3.08, 0.0, 7.879], [-1.535, 2.656, 9.754], [-4.595, 2.664, 9.762], [-9.241, -0.002, 9.76], [-7.662, 2.664, 9.768], [-6.172, -0.0, 9.769], [-10.743, 2.664, 9.788], [-3.086, 0.0, 9.796], [-1.529, 4.43, 10.367], [-6.116, 1.774, 10.401], [-7.72, -0.891, 10.4], [-4.646, -0.894, 10.404], [-0.009, 1.782, 10.418], [-3.062, 1.784, 10.422], [-9.187, 1.767, 10.403], [-1.486, 4.405, 12.747], [-5.05, -0.923, 12.817], [-8.788, 1.739, 12.816], [-8.047, -0.933, 12.834], [-5.803, 1.755, 12.836], [-0.13, 1.758, 12.878], [-2.958, 1.789, 12.885], [-6.952, 3.055, 14.603], [-6.915, 0.397, 14.586], [-9.645, -2.231, 14.636], [-4.227, 0.442, 14.638], [-9.618, 0.374, 14.638], [-1.559, 0.46, 14.661], [-4.251, 3.037, 14.652], [-1.552, 3.03, 14.673], [-0.214, 4.402, 16.339], [-2.894, 4.408, 16.341], [-5.563, -0.922, 16.343], [-8.238, -0.927, 16.356], [-0.181, 1.74, 16.382], [-2.916, 1.74, 16.385], [-5.63, 1.731, 16.364], [-8.31, 1.73, 16.343], [-0.21, 4.401, 18.835], [-2.888, 4.401, 18.837], [-5.569, -0.929, 18.834], [-8.259, -0.929, 18.839], [-0.192, 1.736, 18.848], [-2.895, 1.735, 18.85], [-5.593, 1.733, 18.841], [-8.289, 1.733, 18.833], [-1.55, 0.406, 20.563], [-4.241, 0.406, 20.565], [-6.927, 0.405, 20.56], [-9.616, 0.405, 20.56], [-1.544, 3.069, 20.56], [-4.239, 3.066, 20.563], [-6.932, 3.065, 20.562], [-9.623, -2.261, 20.563], [-0.191, 4.401, 22.277], [-2.884, 4.402, 22.273], [-5.582, -0.928, 22.277], [-8.282, -0.93, 22.272], [-0.214, 1.735, 22.271], [-2.904, 1.736, 22.283], [-5.588, 1.736, 22.294], [-8.269, 1.734, 22.292], [-0.169, 4.403, 24.749], [-2.86, 4.402, 24.738], [-5.575, -0.927, 24.741], [-8.294, -0.929, 24.736], [-0.237, 1.733, 24.739], [-2.919, 1.734, 24.763], [-5.591, 1.735, 24.789], [-8.26, 1.738, 24.783]]}}], "run_times": ["structure search with the learned potential PET-MAD, 4 runs (99 to 250 atoms): 494 to 1,529 s each on 16 vCPUs (AMD EPYC, Intel Xeon).", "r²SCAN relaxation in our DFT code, 2 runs (196 to 250 atoms): 347 to 467 s each on 16 vCPUs (AMD EPYC).", "r²SCAN single point in our DFT code (250 atoms): 1,874 s on 16 vCPUs (AMD EPYC).", "r²SCAN single point in our DFT code (196 atoms): 385 s on 16 vCPUs (AMD EPYC)."]}